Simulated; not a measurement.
{"material": "amorphous Ga₀.₉Sc₀.₁O₁.₅ on GaN", "family": "amorphous insulators on GaN and silicon carbide", "design": {"channel": "GaN", "host": "Ga", "guest": "Sc", "share": 0.1, "nitrogen": 0}, "what": "band alignment of amorphous Ga₀.₉Sc₀.₁O₁.₅ on GaN(0001)", "method": "The line-up is the mean of 10 stacks in r²SCAN, and the insulator's edges are the median of 6 vibrating cells in dielectric-dependent PBE0. All were quenched with the learned potential PET-MAD. The channel's edges are HSE06's, with spin–orbit coupling. The code is our DFT code, but for the channel's lattice and spin–orbit shift and the permittivity, which are VASP's. The interfaces are abrupt, with no interlayer. A stack has a gap if r²SCAN gives it over 0.3 eV at its one k-point. The others are averaged in, and the barriers are unsound if they are the majority. The optical permittivity is from r²SCAN in VASP.", "check_against_measurements": {"summary": "Barriers for holes were compared with 18 photoemission values from three groups, mostly of simple oxides on GaN. A change of insulator within one group's values was 0.63 eV off, against 1.03 eV for predicting no change, but among the metal oxides alone it was hardly better than predicting no change. Barriers for electrons failed the same check (1.6 eV off, no better than no change), and oxynitrides, the interface's own dipole and the other properties are unchecked.", "properties": {"barrier for holes": {"bar": "missed, with an error in a change of 0.63 eV, where 0.5 was allowed and predicting no change gives 1.03", "least_change_taken_as_resolved": "0.65 eV"}}, "failed": {"barrier for electrons": "an error in a change of 1.63 eV, against a bar of 0.50 and 1.60 for predicting no change"}}, "known_limit": "Against 12 measured cases on GaN and SiC, ten of this method's conduction edges were within about 0.8 eV, as often high as low. MgO's was about 3 eV too low, and that of an oxide of Al and Ti 1.5 eV too high. So a change in the barrier for electrons between insulators was no better than predicting none.", "caveats": ["By our own rule, a cell is partly crystallised if its cations' strongest Bragg peak is over half a perfect crystal's. Glassy ones have 0.15 to 0.4 of it, and some lie between.", "The hybrid's gaps of these glasses can miss those of real films by about 2 eV either way. Silica's is 9.9 eV against a measured 8.9 (Afanas'ev and Stesmans, 2000), and MgO's barriers on GaN are 2.3 eV for holes and 0.1 for electrons, against a measured 1.2 and 2.8 (Supardan and colleagues, 2019)."], "against_photoemission": "This very pair wasn't compared. In the check's Ga₂O₃ on GaN, the insulator's conduction edge over the channel's valence edge is 0.38 eV below one group's measured value, and the barrier for holes is within 0.1 eV of one group's measured value. This design may miss by another amount.", "percent_of_stacks_with_a_gap": 100.0, "channel_gap_ev": 3.154, "values": {"electron_barrier_ev": 0.612, "hole_barrier_ev": 1.101, "insulator_gap_ev": 4.867, "density_g_cm3": 4.796, "optical_permittivity": 3.409}, "standard_errors_of_sampling": {"electron_barrier_ev": 0.106, "hole_barrier_ev": 0.118, "insulator_gap_ev": 0.068, "density_g_cm3": 0.034, "optical_permittivity": 0.03}, "partly_crystallised_but_counted_with_the_rest": {"stacks": "0 of 10", "cells_of_the_glass": "0 of 6"}, "definitions": "The barrier for holes is the channel's valence edge less the insulator's, and that for electrons is the insulator's conduction edge less the channel's. By our own rule, the glass's valence edge passes over one filled level for every 20 anions, which in oxides usually puts it 0.2 to 0.7 eV under the highest, and with nitrogen can put it further. Its conduction edge passes over up to as many empty levels that are spread over fewer than ten atoms.", "run_times": ["r²SCAN and HSE06 on the channel's crystal in our DFT code (4 atoms): 11 s on 16 vCPUs (Intel Xeon).", "melt, quench and vibrations of the glass with PET-MAD, 6 runs (125 atoms): 2,678 to 3,683 s each on 4 vCPUs (AMD EPYC).", "r²SCAN relaxation of the glass in our DFT code, 6 runs (125 atoms): 161 to 437 s each on 16 vCPUs (AMD EPYC, Intel Xeon).", "levels of the glass in our DFT code, once with HSE06 and twice with dielectric-dependent PBE0, 6 runs (125 atoms): 468 to 979 s each on 16 vCPUs (AMD EPYC, Intel Xeon).", "melt and quench of the insulator on the channel with PET-MAD, 10 runs (302 atoms): 877 to 12,246 s each on 16 vCPUs (AMD EPYC, Intel Xeon).", "r²SCAN relaxation of the stack in our DFT code, 10 runs (392 atoms): 328 to 1,201 s each on 16 vCPUs (AMD EPYC, Intel Xeon)."]}